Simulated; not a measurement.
{"formula": "LiTaO2", "space_group": "P6_3/mmc", "property": "point defect", "of": {"defect": "N on O's site"}, "method": {"name": "r²SCAN supercell at one k-point, searched from several starting structures in PBEsol, relaxed in VASP, given its energies by single points in our DFT code, corrected for its size, and set against HSE06's band edges", "program": "VASP 6.6.1 for the supercells' structures, with our DFT code for their energies, our DFT code for the band edges and the permittivity, and pydefect 0.10.1 for the correction", "known_error": "Twenty-four acceptors' levels were 0.26 eV from measured ones on average, and mostly too deep; formation energies were 0.5 eV off for Schottky and Frenkel pairs, nearly all in halides, and a like calculation of neutral oxygen vacancies was 0.8 eV off. All those tests but the oxygen vacancies' had VASP's energies for the supercells, and not our DFT code's. The cells weren't relaxed again in our DFT code, which would usually change the energies only slightly."}, "notes": ["Charges from +1 to −1 were calculated, in a supercell of 96 atoms whose images lie 10.0 Å apart. There, at one mean-value k-point, away from Γ, VASP relaxed eight defect structures with PBEsol, and then, with r²SCAN, the best at each charge that the defect held. A relaxation stops, often at its first step in the second functional, once it is predicted to gain under 4 meV more in the first or 8 meV in the second, and that gain is counted. One that runs out of steps may have up to 50 meV left. The size correction (after Kumagai and Oba) uses a static permittivity of 8.7 to 16.7 by axis.", "Only the nearest neighbours are listed, so longer bonds may be left out. In such a compound of Ta, HSE06's gap may be too wide as well as too narrow, and the levels' depths err with it. The edges' error also passes into the formation energies of charged states, and of those with a shallow or localised carrier.", "The remaining notes are on the crystal's structure and ground state.", "The gap in r²SCAN is typically 20 to 30% too narrow, by our tests.", "With spin–orbit coupling a gap in r²SCAN is usually too narrow, so it needn't be nearer the real one than the gap without."], "caution": "Some of these results are doubtful; see the notes after them.", "structure": {"cell": {"a": 2.891, "c": 10.48}, "sites": [["Li", "2a", 0, 0, 0], ["Ta", "2c", "1/3", "2/3", 0.25], ["O", "4f", "1/3", "2/3", 0.6227]], "relaxed_in": "r²SCAN", "starting_structure": "a calculated one from the Alexandria database"}, "values": {"host_band_gap_eV": 2.69, "stable_charges": [0, -1], "further_charges_may_be_stable": true, "transition_levels": [{"charges": "0/-1", "above_valence_band_eV": null, "below_conduction_band_eV": null}], "formation_energy_with_fermi_level_at_valence_band_top_eV": {"0": null, "-1": 1.51}, "formation_energy_with_fermi_level_in_mid_gap_eV": 0.17, "growth_for_these_energies": {"favours_the_defect": "most", "chemical_potentials_from_elements_at_0_K_eV": {"N": -2.53, "O": -4.39}, "in_equilibrium_with": ["solid Li₃TaO₄ from the Materials Project", "solid LiTaO₃ from the Materials Project", "solid Ta₂N from the Materials Project"]}}, "ground_state": {"method": "r²SCAN", "program": "our DFT code", "energy_above_hull_meV_per_atom": 0, "magnetic_order": "none"}, "notes_on_the_results": {"notes": ["Aligned by the mean electrostatic potential, HSE06's valence-band top lies 0.30 eV below r²SCAN's, and its conduction-band bottom 0.28 eV above r²SCAN's, whose gap is 2.12 eV with the supercell's settings. These values leave out spin–orbit coupling, which narrows the ground state's gap by 0.22 eV. Unless it is said below, a deep level stays put while those edges move, so its depth changes by that edge's shift.", "The formation energies and levels are from single points in our DFT code with r²SCAN, at the same k-point, on the structures that VASP relaxed: the perfect cell's and the defect's at a charge of −1. The elements' energies are our DFT code's too, as the chemical potentials are. The structures, the spins, the orbitals that decide which states count and the band masses are VASP's. So are r²SCAN's own gap and band edges above.", "The level (0/−1) isn't settled: at a charge of 0, the search for a trapped hole found only one that is spread over many atoms, whose depth this method can't give. It isn't known whether the defect can turn positive.", "At a charge of −1, it has 3 Li at 2.04 Å and 3 Ta at 2.10 Å, where O had 3 Li at 2.11 Å and 3 Ta at 2.14 Å.", "These numbers aren't settled, and are only for information. With the Fermi level at the valence-band top, the formation energy came out at 1.46 eV or less at a charge of 0. A bound isn't a run's energy, but that of the next charge with a weakly bound carrier added.", "N₂ and O₂ are taken as no richer than at 1000 K and 1 bar, and all else is at 0 K. With the Fermi level less than 1.18 eV below the conduction-band bottom its energy is below zero, so it would form until it had pushed the Fermi level back."]}, "run_times": {"this_property": ["Our DFT code, r²SCAN single point, 3 runs: from 3 s (8 atoms, 192 k-points) to 27 s (96 atoms, 1 k-point) on 4 vCPUs (Intel Xeon), summing to 55 s.", "Our DFT code, HSE06 single point with band energies (8 atoms, 192 k-points, bands at 3 k-points): 24 s on 16 vCPUs (AMD EPYC).", "Our DFT code, r²SCAN single point with band energies (8 atoms, 300 k-points, bands at 4 k-points): 6 s on 4 vCPUs (AMD EPYC).", "Our DFT code, r²SCAN DFPT Γ-point phonons, permittivity and Born charges with their ground state (8 atoms, 243 k-points, further k-points of its own for the field's response): 12 s on 16 vCPUs (AMD EPYC).", "pydefect, finite-size charge corrections, 15 runs: 2 to 3 s each on 4 vCPUs, summing to 35 s.", "Its runs, timed or not, include those on the perfect crystal, and any on an element, but not those behind its hull of competing phases."]}}